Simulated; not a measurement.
{"formula": "MgSi(BO3)2", "space_group": "R-3", "property": "Bader charges", "method": {"name": "r²SCAN, with Bader's analysis of the density", "program": "our DFT code", "known_error": "In our tests on over 100 crystals, our DFT code's and VASP's mean charges of an element differed by 0.01 e in the median, and by about 0.3 e at most, in perchlorates, where our DFT code's match a calculation with all the electrons."}, "notes": ["A Bader charge is not an oxidation state: in a salt it's usually smaller, and in an alloy it also counts how the atoms share the space.", "Our own script averages the atoms' charges, and gives any maximum of the density on a bond between two like atoms of a non-metal or metalloid to those atoms.", "The remaining notes are on the crystal's structure and ground state.", "The gap in r²SCAN is typically 20 to 30% too narrow, by our tests."], "structure": {"cell": {"a": 4.486, "c": 14.096}, "sites": [["Mg", "3a", 0, 0, 0], ["Si", "3b", 0, 0, 0.5], ["B", "6c", 0, 0, 0.2388], ["O", "18f", 0.0106, 0.3794, 0.9079]], "relaxed_in": "r²SCAN", "starting_structure": "a calculated one from the Alexandria database"}, "values": {"mean_charges_e": {"Mg": 1.78, "Si": 3.35, "B": 2.43, "O": -1.67}, "mean_basin_volumes_Å3": {"Mg": 4.8, "Si": 2.5, "B": 1.4, "O": 12.0}}, "ground_state": {"method": "r²SCAN", "program": "our DFT code", "energy_above_hull_meV_per_atom": 61, "magnetic_order": "none"}, "run_times": {"this_property": ["Our DFT code, r²SCAN single point with Bader charges (10 atoms, 675 k-points): 16 s on 4 vCPUs (AMD EPYC)."]}}